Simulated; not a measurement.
{"material": "β-Al₁.₂₅Ga₀.₇₅O₃/β-AlGaO₃ on β-AlGaO₃(−201)", "family": "junctions of β-Ga₂O₃'s alloys", "design": {"substrate": "beta-AlGaO3", "face": "-201", "first": "beta-Al1.25Ga0.75O3", "second": "beta-AlGaO3"}, "junction": "β-Al₁.₂₅Ga₀.₇₅O₃/β-AlGaO₃ on β-AlGaO₃(−201)", "structure": "β-gallia", "substrate": "β-AlGaO₃", "face": "(−201)", "method": {"program": "dft", "version": "0.2.0 for most permittivities and relaxations of superlattices", "settings": "PAW at 520 eV. Each layer is relaxed in r²SCAN as a strained bulk crystal. Its band edges are those of a dielectric-dependent hybrid, which is PBE0 with its share of exact exchange set once to the inverse of the layer's electronic permittivity in r²SCAN. r²SCAN adds the shifts from a finer k-mesh and from spin–orbit coupling. The potentials at the atoms of an r²SCAN superlattice line up the two layers, whose middles are held while the interfaces relax, and the barriers are the mean of its two interfaces'."}, "check_against_measurements": {"summary": "The barrier for electrons was compared with 10 measured junctions of β-(Al,Ga)₂O₃ on β-Ga₂O₃ (Bhuiyan et al., 2020, 2021 and 2023; Wakabayashi et al., 2018), each a valence offset from photoemission plus measured gaps, with up to 52% Al, which was rounded to eighths. Its mean error was 0.07 eV in a value and 0.12 eV in a change between two junctions, but nine of the ten come from one laboratory and are uncertain by 0.15 to 0.2 eV, and four are on (100), which isn't offered here since its calculated value depends by up to 0.2 eV on where the alloy's cell is cut. The barrier for holes, on which the type of alignment rests, failed its check, and the face's effect, alloys with In or more Al, other substrates and the gaps are unchecked.", "properties": {"barrier for electrons": {"bar": "met", "least_change_taken_as_resolved": "0.2 eV"}}, "failed": {"barrier for holes": "an error in a change of 0.133 eV, against a bar of 0.06 and 0.125 for predicting no change"}}, "warnings": "An alloy is one small ordered cell, the interfaces are undoped, and the atoms don't vibrate. Whether a layer could be grown, or would relax its strain, separate or take another structure, is untested.", "definitions": "The barrier for electrons is the second layer's conduction edge less the first's, and that for holes is the first's valence edge less the second's. Of the four methods, the last is the result, and the only one that the check against measurements speaks of. The substrate only sets the lattice in the plane. Strain is positive under tension, against a lattice that in an alloy is interpolated linearly between calculated ones.", "barriers_from_the_first_layer_into_the_second_eV": {"r²SCAN": {"electrons": -0.2, "holes": -0.013}, "HSE06": {"electrons": -0.183, "holes": -0.032}, "dielectric-dependent hybrid": {"electrons": -0.213, "holes": -0.098}, "that hybrid with spin–orbit coupling": {"electrons": -0.213, "holes": -0.098}}, "calculated_alignment": "between straddling and staggered, as one barrier is under 0.1 eV", "layers": [{"material": "β-Al₁.₂₅Ga₀.₇₅O₃", "is_an_ordered_model_of_an_alloy": true, "strains_along_the_cell_vectors_in_the_plane_percent": [0.48, 0.54], "principal_strains_in_the_plane_percent": [0.48, 0.54], "strain_along_the_growth_percent": -0.39, "mean_bonds_A": {"Al–O": 1.936, "Al–O in tetrahedra": 1.786, "Ga–O in tetrahedra": 1.84}, "electronic_permittivity_r2scan": 3.25, "share_of_exact_exchange": 0.307, "orbitals_of_the_edges_r2scan": {"valence": {"O 2p": 0.979, "Al 3p": 0.007, "Ga 4p": 0.006}, "conduction": {"O 2s": 0.308, "O 2p": 0.064, "Al 3s": 0.239, "Ga 4s": 0.378, "Ga 4p": 0.007}}, "gap_eV": {"r²SCAN": 4.163, "HSE06": 5.298, "dielectric-dependent hybrid": 6.646, "that hybrid with spin–orbit coupling": 6.646}, "structure_before_relaxing_A": {"symbols": ["O", "O", "O", "O", "O", "O", "O", "O", "O", "O", "O", "O", "Al", "Al", "Al", "Al", "Al", "Ga", "Ga", "Ga"], "cell": [[14.462054, 0.0, 0.0], [0.0, 2.974, 0.0], [3.346639, 0.0, 4.580276]], "positions": [[3.228156, 0.0, 0.99392], [10.459183, 1.487, 0.99392], [12.812076, 0.0, 1.007661], [5.581049, 1.487, 1.007661], [8.060038, 0.0, 1.213773], [15.291065, 1.487, 1.213773], [9.748655, 0.0, 3.366503], [2.517628, 1.487, 3.366503], [4.996617, 0.0, 3.572615], [12.227645, 1.487, 3.572615], [14.580537, 0.0, 3.586356], [7.34951, 1.487, 3.586356], [4.937178, 0.0, 0.027482], [12.168205, 1.487, 0.027482], [12.871515, 0.0, 4.552795], [5.640488, 1.487, 4.552795], [14.448925, 0.0, 1.763406], [7.217898, 1.487, 1.763406], [3.359768, 0.0, 2.81687], [10.590795, 1.487, 2.81687]]}, "structure_after_relaxing_A": {"symbols": ["O", "O", "O", "O", "O", "O", "O", "O", "O", "O", "O", "O", "Al", "Al", "Al", "Al", "Al", "Ga", "Ga", "Ga"], "cell": [[14.462054, 0.0, 0.0], [0.0, 2.974, 0.0], [3.385477, 0.0, 4.576354]], "positions": [[3.231335, 0.0, 0.976805], [10.507275, 1.487, 0.956402], [12.870476, 0.0, 0.964677], [5.558958, 1.487, 0.978776], [8.129261, 0.0, 1.164668], [15.279877, 1.487, 1.214036], [9.723756, 0.0, 3.403255], [2.498512, 1.487, 3.387559], [5.032252, 0.0, 3.636934], [12.28187, 1.487, 3.597186], [14.601669, 0.0, 3.554818], [7.352685, 1.487, 3.613355], [4.904334, 0.0, 0.009349], [12.176059, 1.487, 0.012406], [12.948808, 0.0, 4.542869], [5.668522, 1.487, 4.59859], [14.462881, 0.0, 1.74975], [7.223703, 1.487, 1.748053], [3.397344, 0.0, 2.83166], [10.625734, 1.487, 2.822393]]}}, {"material": "β-AlGaO₃", "is_an_ordered_model_of_an_alloy": true, "strains_along_the_cell_vectors_in_the_plane_percent": [0.0, 0.0], "principal_strains_in_the_plane_percent": [0.0, 0.0], "strain_along_the_growth_percent": -0.14, "mean_bonds_A": {"Al–O": 1.932, "Ga–O in tetrahedra": 1.842}, "electronic_permittivity_r2scan": 3.34, "share_of_exact_exchange": 0.299, "orbitals_of_the_edges_r2scan": {"valence": {"O 2p": 0.981, "Ga 4p": 0.007}, "conduction": {"O 2s": 0.309, "O 2p": 0.058, "Al 3s": 0.198, "Ga 4s": 0.426, "Ga 4p": 0.007}}, "gap_eV": {"r²SCAN": 3.95, "HSE06": 5.083, "dielectric-dependent hybrid": 6.335, "that hybrid with spin–orbit coupling": 6.335}, "structure_before_relaxing_A": {"symbols": ["O", "O", "O", "O", "O", "O", "O", "O", "O", "O", "O", "O", "Al", "Al", "Al", "Al", "Ga", "Ga", "Ga", "Ga"], "cell": [[14.462054, 0.0, 0.0], [0.0, 2.974, 0.0], [3.370981, 0.0, 4.613706]], "positions": [[3.233438, 0.0, 1.001174], [10.464465, 1.487, 1.001174], [12.817431, 0.0, 1.015015], [5.586404, 1.487, 1.015015], [8.066489, 0.0, 1.222632], [15.297516, 1.487, 1.222632], [9.766546, 0.0, 3.391074], [2.535519, 1.487, 3.391074], [5.015604, 0.0, 3.598691], [12.246631, 1.487, 3.598691], [14.599597, 0.0, 3.612532], [7.36857, 1.487, 3.612532], [4.937324, 0.0, 0.027682], [12.168351, 1.487, 0.027682], [12.895711, 0.0, 4.586024], [5.664684, 1.487, 4.586024], [14.458297, 0.0, 1.776277], [7.22727, 1.487, 1.776277], [3.374738, 0.0, 2.837429], [10.605765, 1.487, 2.837429]]}, "structure_after_relaxing_A": {"symbols": ["O", "O", "O", "O", "O", "O", "O", "O", "O", "O", "O", "O", "Al", "Al", "Al", "Al", "Ga", "Ga", "Ga", "Ga"], "cell": [[14.462054, 0.0, 0.0], [0.0, 2.974, 0.0], [3.391193, 0.0, 4.607455]], "positions": [[3.250216, -0.0, 0.974133], [10.481243, 1.487, 0.974133], [12.80004, -0.0, 0.975283], [5.569013, 1.487, 0.975283], [8.118379, -0.0, 1.18213], [15.349406, 1.487, 1.18213], [9.734869, 0.0, 3.425325], [2.503841, 1.487, 3.425325], [5.053207, -0.0, 3.632172], [12.284234, 1.487, 3.632172], [14.603032, -0.0, 3.633322], [7.372004, 1.487, 3.633322], [4.919969, -0.0, 0.009762], [12.150996, 1.487, 0.009762], [12.933278, -0.0, 4.597693], [5.702251, 1.487, 4.597693], [14.450998, -0.0, 1.769082], [7.21997, 1.487, 1.769082], [3.40225, -0.0, 2.838372], [10.633277, 1.487, 2.838372]]}}], "superlattice": {"thicknesses_A": {"β-Al₁.₂₅Ga₀.₇₅O₃": 13.7, "β-AlGaO₃": 13.8}, "atoms_held": [1, 4, 7, 10, 13, 16, 19, 22, 25, 28, 31, 34, 37, 40, 43, 46, 49, 52, 55, 58, 61, 64, 67, 70, 73, 76, 79, 82, 85, 88, 91, 94, 97, 100, 103, 106, 109, 112, 115, 118], "structure_before_relaxing_A": {"symbols": ["O", "O", "O", "O", "O", "O", "O", "O", "O", "O", "O", "O", "O", "O", "O", "O", "O", "O", "O", "O", "O", "O", "O", "O", "O", "O", "O", "O", "O", "O", "O", "O", "O", "O", "O", "O", "Al", "Al", "Al", "Al", "Al", "Al", "Al", "Al", "Al", "Al", "Al", "Al", "Al", "Al", "Al", "Ga", "Ga", "Ga", "Ga", "Ga", "Ga", "Ga", "Ga", "Ga", "O", "O", "O", "O", "O", "O", "O", "O", "O", "O", "O", "O", "O", "O", "O", "O", "O", "O", "O", "O", "O", "O", "O", "O", "O", "O", "O", "O", "O", "O", "O", "O", "O", "O", "O", "O", "Al", "Al", "Al", "Al", "Al", "Al", "Al", "Al", "Al", "Al", "Al", "Al", "Ga", "Ga", "Ga", "Ga", "Ga", "Ga", "Ga", "Ga", "Ga", "Ga", "Ga", "Ga"], "cell": [[14.462054, 0.0, 0.0], [0.0, 2.974, 0.0], [5.867956, 0.0, 27.551427]], "positions": [[3.231335, 0.0, 0.976805], [6.616812, 0.0, 5.553159], [10.002289, 0.0, 10.129513], [10.507275, 1.487, 0.956402], [13.892752, 1.487, 5.532756], [2.816175, 1.487, 10.10911], [12.870476, 0.0, 0.964677], [1.793899, 0.0, 5.541031], [5.179376, 0.0, 10.117385], [5.558958, 1.487, 0.978776], [8.944435, 1.487, 5.55513], [12.329912, 1.487, 10.131484], [8.129261, 0.0, 1.164668], [11.514738, 0.0, 5.741022], [14.900215, 0.0, 10.317376], [0.817823, 1.487, 1.214036], [4.2033, 1.487, 5.79039], [7.588777, 1.487, 10.366744], [9.723756, 0.0, 3.403255], [13.109233, 0.0, 7.979609], [16.49471, 0.0, 12.555963], [2.498512, 1.487, 3.387559], [5.883989, 1.487, 7.963913], [9.269466, 1.487, 12.540267], [5.032252, 0.0, 3.636934], [8.417729, 0.0, 8.213288], [11.803206, 0.0, 12.789642], [12.28187, 1.487, 3.597186], [15.667347, 1.487, 8.17354], [4.59077, 1.487, 12.749894], [14.601669, 0.0, 3.554818], [3.525092, 0.0, 8.131172], [6.910569, 0.0, 12.707526], [7.352685, 1.487, 3.613355], [10.738162, 1.487, 8.189709], [14.123639, 1.487, 12.766063], [4.904334, 0.0, 0.009349], [8.289811, 0.0, 4.585703], [11.675288, 0.0, 9.162057], [12.176059, 1.487, 0.012406], [1.099482, 1.487, 4.58876], [4.484959, 1.487, 9.165114], [12.948808, 0.0, 4.542869], [16.334285, 0.0, 9.119223], [5.257708, 0.0, 13.695577], [5.668522, 1.487, 4.59859], [9.053999, 1.487, 9.174944], [12.439476, 1.487, 13.751298], [14.462881, 0.0, 1.74975], [3.386304, 0.0, 6.326104], [6.771781, 0.0, 10.902458], [7.223703, 1.487, 1.748053], [10.60918, 1.487, 6.324407], [13.994657, 1.487, 10.900761], [3.397344, 0.0, 2.83166], [6.782821, 0.0, 7.408014], [10.168298, 0.0, 11.984368], [10.625734, 1.487, 2.822393], [14.011211, 1.487, 7.398747], [2.934634, 1.487, 11.975101], [13.406647, 0.0, 14.703195], [16.79784, 0.0, 19.31065], [5.726979, 0.0, 23.918105], [6.17562, 1.487, 14.703195], [9.566813, 1.487, 19.31065], [12.958006, 1.487, 23.918105], [8.494417, 0.0, 14.704345], [11.88561, 0.0, 19.3118], [15.276803, 0.0, 23.919255], [15.725444, 1.487, 14.704345], [4.654583, 1.487, 19.3118], [8.045776, 1.487, 23.919255], [3.812756, 0.0, 14.911192], [7.203949, 0.0, 19.518647], [10.595142, 0.0, 24.126102], [11.043783, 1.487, 14.911192], [14.434976, 1.487, 19.518647], [17.826169, 1.487, 24.126102], [5.429246, 0.0, 17.154387], [8.820439, 0.0, 21.761842], [12.211632, 0.0, 26.369297], [12.660272, 1.487, 17.154387], [16.051465, 1.487, 21.761842], [19.442658, 1.487, 26.369297], [15.209638, 0.0, 17.361234], [18.600831, 0.0, 21.968689], [7.52997, 0.0, 26.576144], [7.978611, 1.487, 17.361234], [11.369804, 1.487, 21.968689], [14.760997, 1.487, 26.576144], [10.297409, 0.0, 17.362384], [13.688602, 0.0, 21.969839], [17.079795, 0.0, 26.577294], [17.528435, 1.487, 17.362384], [6.457574, 1.487, 21.969839], [9.848767, 1.487, 26.577294], [15.0764, 0.0, 13.738824], [4.005539, 0.0, 18.346279], [7.396732, 0.0, 22.953734], [7.845373, 1.487, 13.738824], [11.236566, 1.487, 18.346279], [14.627759, 1.487, 22.953734], [8.627655, 0.0, 18.326755], [12.018848, 0.0, 22.93421], [15.410041, 0.0, 27.541665], [15.858682, 1.487, 18.326755], [19.249875, 1.487, 22.93421], [8.179014, 1.487, 27.541665], [10.145375, 0.0, 15.498144], [13.536568, 0.0, 20.105599], [16.927761, 0.0, 24.713054], [17.376401, 1.487, 15.498144], [6.30554, 1.487, 20.105599], [9.696733, 1.487, 24.713054], [13.558681, 0.0, 16.567434], [16.949874, 0.0, 21.174889], [5.879013, 0.0, 25.782344], [6.327654, 1.487, 16.567434], [9.718847, 1.487, 21.174889], [13.11004, 1.487, 25.782344]]}, "structure_after_relaxing_A": {"symbols": ["O", "O", "O", "O", "O", "O", "O", "O", "O", "O", "O", "O", "O", "O", "O", "O", "O", "O", "O", "O", "O", "O", "O", "O", "O", "O", "O", "O", "O", "O", "O", "O", "O", "O", "O", "O", "Al", "Al", "Al", "Al", "Al", "Al", "Al", "Al", "Al", "Al", "Al", "Al", "Al", "Al", "Al", "Ga", "Ga", "Ga", "Ga", "Ga", "Ga", "Ga", "Ga", "Ga", "O", "O", "O", "O", "O", "O", "O", "O", "O", "O", "O", "O", "O", "O", "O", "O", "O", "O", "O", "O", "O", "O", "O", "O", "O", "O", "O", "O", "O", "O", "O", "O", "O", "O", "O", "O", "Al", "Al", "Al", "Al", "Al", "Al", "Al", "Al", "Al", "Al", "Al", "Al", "Ga", "Ga", "Ga", "Ga", "Ga", "Ga", "Ga", "Ga", "Ga", "Ga", "Ga", "Ga"], "cell": [[14.462054, 0.0, 0.0], [0.0, 2.974, 0.0], [5.867956, 0.0, 27.551427]], "positions": [[3.225805, 0.0, 0.963611], [6.616812, 0.0, 5.553159], [10.001934, 0.0, 10.136072], [10.503826, 1.487, 0.973962], [13.892752, 1.487, 5.532756], [2.815237, 1.487, 10.107387], [12.881656, 0.0, 0.978459], [1.793899, 0.0, 5.541031], [5.176381, 0.0, 10.113607], [5.551847, 1.487, 0.970429], [8.944435, 1.487, 5.55513], [12.332794, 1.487, 10.130402], [8.120491, 0.0, 1.167511], [11.514738, 0.0, 5.741022], [14.901307, 0.0, 10.317911], [0.824225, 1.487, 1.209868], [4.2033, 1.487, 5.79039], [7.588943, 1.487, 10.368603], [9.72159, 0.0, 3.410064], [13.109233, 0.0, 7.979609], [16.496142, 0.0, 12.555866], [2.499901, 1.487, 3.384129], [5.883989, 1.487, 7.963913], [9.275352, 1.487, 12.559779], [5.02993, 0.0, 3.63377], [8.417729, 0.0, 8.213288], [11.829023, 0.0, 12.772993], [12.282314, 1.487, 3.601347], [15.667347, 1.487, 8.17354], [4.580825, 1.487, 12.753306], [14.604914, 0.0, 3.55605], [3.525092, 0.0, 8.131172], [6.895075, 0.0, 12.698816], [7.349762, 1.487, 3.612819], [10.738162, 1.487, 8.189709], [14.140692, 1.487, 12.768639], [4.901047, 0.0, -0.003415], [8.289811, 0.0, 4.585703], [11.676376, 0.0, 9.164116], [12.186673, 1.487, 0.031855], [1.099482, 1.487, 4.58876], [4.481982, 1.487, 9.161418], [12.94971, 0.0, 4.543679], [16.334285, 0.0, 9.119223], [5.238854, 0.0, 13.703407], [5.66673, 1.487, 4.596384], [9.053999, 1.487, 9.174944], [12.473751, 1.487, 13.737412], [14.47596, 0.0, 1.751296], [3.386304, 0.0, 6.326104], [6.767032, 0.0, 10.89414], [7.212915, 1.487, 1.747687], [10.60918, 1.487, 6.324407], [13.996667, 1.487, 10.902829], [3.396672, 0.0, 2.820002], [6.782821, 0.0, 7.408014], [10.179225, 0.0, 11.994196], [10.623885, 1.487, 2.833952], [14.011211, 1.487, 7.398747], [2.929864, 1.487, 11.972945], [13.410384, 0.0, 14.716678], [16.79784, 0.0, 19.31065], [5.726951, 0.0, 23.91198], [6.1775, 1.487, 14.685444], [9.566813, 1.487, 19.31065], [12.959129, 1.487, 23.920124], [8.481875, 0.0, 14.689872], [11.88561, 0.0, 19.3118], [15.280799, 0.0, 23.922619], [15.730755, 1.487, 14.713409], [4.654583, 1.487, 19.3118], [8.04261, 1.487, 23.920484], [3.819994, 0.0, 14.908207], [7.203949, 0.0, 19.518647], [10.593797, 0.0, 24.125598], [11.036635, 1.487, 14.916962], [14.434976, 1.487, 19.518647], [17.824685, 1.487, 24.123461], [5.43136, 0.0, 17.147277], [8.820439, 0.0, 21.761842], [12.208532, 0.0, 26.369944], [12.659561, 1.487, 17.158486], [16.051465, 1.487, 21.761842], [19.435673, 1.487, 26.350185], [15.211752, 0.0, 17.36451], [18.600831, 0.0, 21.968689], [7.502654, 0.0, 26.593029], [7.97815, 1.487, 17.356735], [11.369804, 1.487, 21.968689], [14.770129, 1.487, 26.572243], [10.294246, 0.0, 17.361124], [13.688602, 0.0, 21.969839], [17.095681, 0.0, 26.587242], [17.530812, 1.487, 17.362843], [6.457574, 1.487, 21.969839], [9.830028, 1.487, 26.574968], [15.077803, 0.0, 13.752099], [4.005539, 0.0, 18.346279], [7.395534, 0.0, 22.951753], [7.8337, 1.487, 13.718295], [11.236566, 1.487, 18.346279], [14.631043, 1.487, 22.957365], [8.626789, 0.0, 18.325925], [12.018848, 0.0, 22.93421], [15.427145, 0.0, 27.534462], [15.860505, 1.487, 18.328984], [19.249875, 1.487, 22.93421], [8.143065, 1.487, 27.55601], [10.129931, 0.0, 15.496742], [13.536568, 0.0, 20.105599], [16.932568, 0.0, 24.723193], [17.385805, 1.487, 15.498447], [6.30554, 1.487, 20.105599], [9.694431, 1.487, 24.711091], [13.559644, 0.0, 16.579014], [16.949874, 0.0, 21.174889], [5.867171, 0.0, 25.772715], [6.329462, 1.487, 16.555628], [9.718847, 1.487, 21.174889], [13.113231, 1.487, 25.78497]]}}, "run_times": ["r²SCAN relaxation of a strained layer in the DFT code (20 atoms): 32 s on 16 vCPUs (AMD EPYC).", "r²SCAN bands and permittivity of a strained layer in the DFT code (20 atoms): 33 s on 16 vCPUs (AMD EPYC).", "r²SCAN, HSE06, dielectric-dependent hybrid and spin–orbit levels of a strained layer in the DFT code (20 atoms): 43 s on 16 vCPUs (Intel Xeon).", "r²SCAN relaxation of a strained layer in the DFT code (20 atoms): 27 s on 16 vCPUs (Intel Xeon).", "r²SCAN bands and permittivity of a strained layer in the DFT code (20 atoms): 112 s on 16 vCPUs (AMD EPYC).", "r²SCAN, HSE06, dielectric-dependent hybrid and spin–orbit levels of a strained layer in the DFT code (20 atoms): 102 s on 16 vCPUs (AMD EPYC).", "r²SCAN relaxation of the superlattice (120 atoms): 66 s on 16 vCPUs (AMD EPYC)."]}